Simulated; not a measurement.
{"formula": "Sc2InAl", "space_group": "Pmmm", "property": "Bader charges", "method": {"name": "r²SCAN, with Bader's analysis of the density", "program": "our DFT code", "known_error": "In our tests on over 100 crystals, our DFT code's and VASP's mean charges of an element differed by 0.01 e in the median, and by about 0.3 e at most, in perchlorates, where our DFT code's match a calculation with all the electrons."}, "notes": ["A Bader charge is not an oxidation state: in a salt it's usually smaller, and in an alloy it also counts how the atoms share the space.", "Our own script averages the atoms' charges, and gives any maximum of the density on a bond between two like atoms of a non-metal or metalloid to those atoms.", "Electrons between the atoms, as in an electride, count as an atom's unless the density has a maximum there.", "The remaining notes are on the crystal's structure and ground state.", "r²SCAN can give a metal moments that are too large, or that the real one lacks, and can choose the wrong order."], "caution": "The crystal's structure or ground state is in some doubt; see the notes after the results.", "values": {"mean_charges_e": {"Sc": 1.25, "In": -1.37, "Al": -1.14}, "mean_basin_volumes_Å3": {"Sc": 13.3, "In": 30.2, "Al": 26.3}}, "structure": {"cell": {"a": 3.136, "b": 4.27, "c": 6.209}, "sites": [["Sc", "2q", 0, 0, 0.2583], ["In", "1f", 0.5, 0.5, 0], ["Al", "1h", 0.5, 0.5, 0.5]], "relaxed_in": "r²SCAN", "starting_structure": "a calculated one from the Alexandria database"}, "ground_state": {"method": "r²SCAN", "program": "our DFT code", "energy_above_hull_meV_per_atom": 14, "magnetic_order": "antiferromagnetic"}, "notes_on_the_results": {"notes": ["The remaining notes are on the crystal's structure and ground state.", "Another structure of this formula, one from Alexandria in space group P4/mmm, lies 5 meV per atom below the crystal."]}, "run_times": {"this_property": ["Our DFT code, r²SCAN single point with Bader charges (8 atoms, 1,280 k-points, spin-polarised): 26 s on 16 vCPUs (Intel Xeon)."]}}